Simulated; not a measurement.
{"material": "A free film of cubic (fluorite, Fm-3m) CeO2 with (111) faces, 8 layers of cations thick, at its crystal's own lattice, bare", "series": ["A free film of cubic (fluorite, Fm-3m) CeO2 with (111) faces, at its crystal's own lattice, bare. What changes is the thickness."], "method": "Plane-wave PAW DFT in VASP 6.6.1, with static nuclei and a 600 eV cutoff, on a neutral periodic film of Ce32O64 with 14 Å of vacuum and a dipole correction. It was cut from the crystal's r²SCAN+rVV10 structure (indexed on a cell of 5.427, 5.427 and 5.427 Å at 90.0°, 90.0° and 90.0°), with a face of 7.675 × 7.675 Å at 60.0°. Energies are on a 1×2 k-mesh that is shifted off Γ. Levels are on a 2×2 one with Γ, which can miss a band's edge, and so are HSE06's energies, as differences from r²SCAN+rVV10's. One-shot HSE06 is HSE06's energy and levels on r²SCAN+rVV10's orbitals, without self-consistency. There is no vibrational energy, substrate or electrode. The learned potential PET-MAD, with an electrostatic term of ours, relaxed 242 arrangements of a face on 1 cut between the layers of cations, with the inside held, and then 10 whole films. It also relaxed 1 start made from the forms that like films take at another thickness or strain, in a smaller cell or in a like compound. With steps from PET-MAD, r²SCAN+rVV10 relaxed 1 structure. No larger cell was searched, and no other phase unless this film or a like one fell into it. Every atom was free, with no symmetry. The other functionals' values are single points on that structure and on its crystal's. By our own marks, a film keeps its phase if at most a twentieth of its middle layers' bonds break, as few are new, and as vectors they lie within 0.35 Å of the crystal's on average. A bond that moves by over 1.2 Å counts as broken.", "known_errors": ["r²SCAN+rVV10's bare surface energies, as means over Wulff shapes, against 17 measured on oxides, nearly all by calorimetry on powders: 28% off on average (our mark is 25%), and 7 are too large in size; the changes between them are 79% off (mark 50%), and 37 of 49 go the right way. This missed our marks. The measurements disagree too: monoclinic ZrO2 has 3.45 J/m² by its heat of solution (Radha et al., 2009), and 1.93 by that of adsorbing water (Drazin and Castro, 2015).", "r²SCAN+rVV10's shifts of the outer atoms, against 18 from diffraction on TiO2, Al2O3, MgO and ZnO: 64% off on average (our mark is 40%), and 12 are too large in size; 16 of 18 have the right sign. This missed our marks.", "The crystals' ionisation energies in HSE06, one-shot or self-consistent, against 9 from photoemission on oxides and GaN: 7% off on average (our mark is 10%), and 3 are too large in size; the changes between them are 71% off (mark 50%), and 24 of 27 go the right way. This missed our marks.", "A search with twice the effort, from another seed, found a lower form, by over 0.02 J/m², in 0 of 40 bare films that keep their phase. The largest gain was 0.00 J/m², or 0% of their mean surface energy.", "The records give the forms so found, but a film with no such start may have missed as much.", "In PBEsol, Quantum ESPRESSO's energies for each area differ from VASP's by 1.1% on average, in 82 of our bare films.", "On average over the 20 of our bare CeO2 films that had both, one-shot HSE06 differs from self-consistent HSE06 by 1.1% in the energy for each area, -0.05 eV (-0.7%) in the ionisation energy and +1.02 eV (+32.1%) in the gap."], "thickness_at_the_crystal's_density_nm": 2.51, "r²SCAN+rVV10_phase": "Of the 160 bonds that its middle has as cut, it has broken 0, and it has made 0 new. As vectors they lie 0.00 Å from the crystal's. The coordination there is 8.0. So it keeps its phase.", "energies": {"about": "The film's energy over that of its crystal, for the area of its two faces, so it's their mean.", "surface_energy_J_per_m2": {"r²SCAN+rVV10": 1.055, "r²SCAN": 0.841, "PBEsol": 0.827, "LDA": 1.022, "one-shot HSE06": 0.798, "spread_as_percent_of_the_main_value": 24}, "the_compound's_usual_phase": "cubic (fluorite, Fm-3m)", "the_film's_energy_over_that_phase's_crystal_meV_per_cation": {"r²SCAN+rVV10": 210.0, "r²SCAN": 167.4, "PBEsol": 164.5, "LDA": 203.3, "one-shot HSE06": 158.7}}, "r²SCAN+rVV10_stress": {"about": "The film's stress beyond its crystal's, as the mean of its two faces. It's positive where a face would shrink, and x is along the cell's first axis.", "surface_stress_N_per_m": {"xx": 3.71, "yy": 3.68, "xy": 0.02}}, "levels_eV": {"the_top's_vacuum_over_the_bottom's": {"r²SCAN+rVV10": 0.0, "r²SCAN": 0.0, "PBEsol": 0.0, "LDA": 0.0}, "about_the_edges": "Against the vacuum beside each face. The film's own edges are its last filled and first empty levels, wherever in the film they lie. The crystal's edges are those of the bulk, placed by the mean potential at the middle layers' cations, so they leave out surface states and confinement.", "the_film's_own_edges": {"r²SCAN+rVV10": {"top": {"ionisation_energy": 6.62, "electron_affinity": 4.5}, "bottom": {"ionisation_energy": 6.62, "electron_affinity": 4.5}, "gap": 2.13}, "one-shot HSE06": {"top": {"ionisation_energy": 7.18, "electron_affinity": 2.78}, "bottom": {"ionisation_energy": 7.18, "electron_affinity": 2.78}, "gap": 4.4}}, "the_crystal's_edges": {"r²SCAN+rVV10": {"top": {"ionisation_energy": 6.68, "electron_affinity": 4.51}, "bottom": {"ionisation_energy": 6.68, "electron_affinity": 4.51}, "gap": 2.18}, "one-shot HSE06": {"top": {"ionisation_energy": 7.24, "electron_affinity": 2.79}, "bottom": {"ionisation_energy": 7.24, "electron_affinity": 2.8}, "gap": 4.44}}}, "r²SCAN+rVV10_structure": {"about": "Coordinations are Hoppe's effective ones, with their weighted bond lengths. An anion's charge is Bader's, with its hydrogens'. A face's anions are those down to 1.2 Å under its outer layer of cations.", "space_group_within_0.05_A": "P-3m1", "its_cut_leaves_two_like_faces": true, "the_crystal": {"coordination": 8.0, "bond_A": 2.35, "bader_charge_e": 2.39, "anions": ["8 O on 4 cations at 2.35 Å, -1.19 e"]}, "layers_of_cations_from_the_top": {"coordination": [7.0, 8.0, 8.0, 8.0, 8.0, 8.0, 8.0, 7.0], "bond_A": [2.342, 2.348, 2.351, 2.351, 2.351, 2.351, 2.348, 2.342], "bader_charge_e": [2.37, 2.39, 2.39, 2.39, 2.39, 2.39, 2.39, 2.37]}, "spacings_between_them_A": [3.111, 3.137, 3.136, 3.136, 3.136, 3.137, 3.111], "their_changes_from_the_crystal's_percent": [-0.7, 0.1, 0.1, 0.1, 0.1, 0.1, -0.7], "each_face's_anions_and_any_foreign_ones_inside": {"top": ["4 O on 3 cations at 2.34 Å, -1.19 e", "4 O on 4 cations at 2.34 Å, -1.18 e"], "bottom": ["4 O on 3 cations at 2.34 Å, -1.19 e", "4 O on 4 cations at 2.34 Å, -1.18 e"]}, "cell_A": [[7.675, 0.0, 0.0], [3.837, 6.646, 0.0], [0.0, 0.0, 37.4]], "fractional_positions": {"O": "0.4998 0.4995 0.8131; 0.9998 0.4995 0.8131; 0.4998 0.9995 0.8131; 0.9998 0.9995 0.8131; 0.6665 0.6663 0.7717; 0.1665 0.6663 0.7717; 0.6665 0.1663 0.7717; 0.1665 0.1663 0.7717; 0.8332 0.8330 0.7310; 0.3332 0.3330 0.7310; 0.8332 0.3330 0.7310; 0.3332 0.8330 0.7310; 0.9999 0.9998 0.6887; 0.4999 0.4998 0.6887; 0.4999 0.9998 0.6887; 0.9999 0.4998 0.6887; 0.1666 0.1666 0.6467; 0.6666 0.6666 0.6467; 0.1666 0.6666 0.6467; 0.6666 0.1666 0.6467; 0.3333 0.3333 0.6048; 0.8333 0.8333 0.6048; 0.8333 0.3333 0.6048; 0.3333 0.8333 0.6048; 0.5000 0.5001 0.5629; 0.0000 0.0001 0.5629; 0.5000 0.0001 0.5629; 0.0000 0.5001 0.5629; 0.1667 0.6669 0.5209; 0.6667 0.6669 0.5209; 0.1667 0.1669 0.5209; 0.6667 0.1669 0.5209; 0.8334 0.8336 0.4790; 0.3334 0.3336 0.4790; 0.8334 0.3336 0.4790; 0.3334 0.8336 0.4790; 0.0001 0.0004 0.4371; 0.5001 0.5004 0.4371; 0.5001 0.0004 0.4371; 0.0001 0.5004 0.4371; 0.1668 0.1671 0.3952; 0.6668 0.6671 0.3952; 0.1668 0.6671 0.3952; 0.6668 0.1671 0.3952; 0.3335 0.3338 0.3533; 0.8335 0.8338 0.3533; 0.8335 0.3338 0.3533; 0.3335 0.8338 0.3533; 0.0002 0.0006 0.3113; 0.5002 0.0006 0.3113; 0.5002 0.5006 0.3113; 0.0002 0.5006 0.3113; 0.6669 0.6674 0.2690; 0.6669 0.1674 0.2690; 0.1669 0.1674 0.2690; 0.1669 0.6674 0.2690; 0.3336 0.3340 0.2283; 0.3336 0.8340 0.2283; 0.8336 0.8340 0.2283; 0.8336 0.3340 0.2283; 0.0003 0.0008 0.1869; 0.0003 0.5008 0.1869; 0.5003 0.0008 0.1869; 0.5003 0.5008 0.1869", "Ce": "0.3331 0.8329 0.7928; 0.8331 0.3329 0.7928; 0.3331 0.3329 0.7928; 0.8331 0.8329 0.7928; 0.6665 0.6664 0.7096; 0.6665 0.1664 0.7096; 0.1665 0.6664 0.7096; 0.1665 0.1664 0.7096; 0.4999 0.5000 0.6258; 0.9999 0.0000 0.6258; 0.9999 0.5000 0.6258; 0.4999 0.0000 0.6258; 0.3333 0.3335 0.5419; 0.3333 0.8335 0.5419; 0.8333 0.3335 0.5419; 0.8333 0.8335 0.5419; 0.6668 0.6670 0.4581; 0.6668 0.1670 0.4581; 0.1668 0.6670 0.4581; 0.1668 0.1670 0.4581; 0.5002 0.0005 0.3742; 0.0002 0.0005 0.3742; 0.0002 0.5005 0.3742; 0.5002 0.5005 0.3742; 0.8335 0.8340 0.2904; 0.3335 0.3340 0.2904; 0.3335 0.8340 0.2904; 0.8335 0.3340 0.2904; 0.6669 0.6674 0.2072; 0.6669 0.1674 0.2072; 0.1669 0.6674 0.2072; 0.1669 0.1674 0.2072"}}, "run_times": ["a crystal's r²SCAN+rVV10 relaxation in VASP, with steps from PET-MAD (12 atoms): 352 s on 16 vCPUs (AMD EPYC).", "a search of the faces with the learned potential PET-MAD, 2 runs (96 atoms): 421 to 430 s each on 16 vCPUs (AMD EPYC, Intel Xeon).", "a film's r²SCAN+rVV10 relaxation in VASP, with steps from PET-MAD, 2 runs (96 atoms): 1,123 to 2,699 s each on 32 vCPUs (AMD EPYC, Intel Xeon).", "relaxations with the learned potential PET-MAD (96 atoms): 81 s on 8 vCPUs (AMD EPYC).", "a film's single points in VASP, in r²SCAN+rVV10, r²SCAN, PBEsol and the LDA, with Bader's charges by critic2 (96 atoms): 7,687 s on 32 vCPUs (Intel Xeon).", "a film's one-shot HSE06 single point in VASP, after one in r²SCAN+rVV10 (96 atoms): 3,357 s on 32 vCPUs (AMD EPYC).", "a crystal's single points in VASP, in r²SCAN+rVV10, r²SCAN, PBEsol and the LDA, with Bader's charges by critic2 (12 atoms): 293 s on 8 vCPUs (AMD EPYC).", "a crystal's one-shot HSE06 single point in VASP, after one in r²SCAN+rVV10, 2 runs (12 atoms): 158 to 284 s each on 8 vCPUs (AMD EPYC).", "a crystal's single points in VASP, in r²SCAN+rVV10, r²SCAN, PBEsol and the LDA, with Bader's charges by critic2 (12 atoms): 230 s on 16 vCPUs (AMD EPYC)."]}